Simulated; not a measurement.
{"title": "SiF₄ leaving (*Ge)SiF₃, with a neighbour's F, on Si(100)-(2×1), with one F on each dimer atom (after 2 F₂)", "sort": "elimination of a saturated product", "process": "chemical etching, by neutral molecules or atoms in a vacuum, with no ions, light or solvent", "equation": "(*Ge)SiF₃ + *Ge–F → *Ge + *Ge + SiF₄(g)", "notation": "A star marks an atom that is bound to the rest of the solid, a dot a dangling bond, and (g) one molecule or atom in the gas.", "surface": "Si(100)-(2×1), with one F on each dimer atom. Ge took the place of two of the Si atoms that bind the reacting atom to the solid. The surface had already been through (*Ge)₂(*SiF)SiF + F₂(g) → (*Ge)₂SiF₂ + *SiF₂. Then came (*Ge)₂SiF₂ + F₂(g) → (*Ge)SiF₃ + *GeF. Each earlier step gave the lowest such product that a search found, whatever its barrier.", "series": [{"series": "A surface atom takes a neighbour's end group (the surface: Si(100)-(2×1), with one F on each dimer atom; the site: 1; the atom's end groups: F₃; the atom's bonds to the solid: 1; the earlier steps: 2 × F₂; the group that moves: F)", "what_changes": "the atom's replaced neighbours", "here": "2 Ge"}, {"series": "A surface atom takes a neighbour's end group (the surface: Si(100)-(2×1), with one X on each dimer atom; the site: 1; the atom's end groups: X₃; the atom's bonds to the solid: 1; the earlier steps: 2 × X₂; the atom's replaced neighbours: 2 Ge; the group that moves: X)", "what_changes": "the halogen X", "here": "F"}], "method": {"slab": "The slab was cut from the bulk crystal, with 7 atomic layers and an H-capped back. The lowest 2 layers and their H are held. For this record DFT relaxed all but the 32 held atoms of the slab's 84 (Ge₂Si₅₄H₁₆F₁₂), in a periodic cell of 10.87 by 10.87 Å at 90° (1.18 nm²) that is 25 Å high.", "dft": "Plane-wave PAW DFT, with a cutoff of 570 eV (around which the plane waves fade out), a 2×2 mesh of k-points shifted from Γ by 0.5 and 0.5 of a step, Gaussian smearing of 0.01 eV and a dipole correction. Each gas is one molecule in a box, at the same cutoff. Structures were converged on r²SCAN+rVV10's own forces, to 0.03 eV/Å unless a doubt says otherwise, by our optimiser, in which a learned potential only chooses the next point. Each energy is then a single point with a search for lower electronic states, magnetic ones included. The values in HSE06-D3(BJ), rev-vdW-DF2 and RPBE are such single points on r²SCAN+rVV10's structures, and not those methods' own minima or saddles. RPBE has no dispersion term, so can put a state that dispersion binds, as it does a large adsorbed molecule, far too high.", "search": "Paths were searched with the potential PET-MAD (PET-MAD-S 1.6, learned from r²SCAN without spin), with D3(BJ) added. From 3 choices of reacting atoms it relaxed 110 poses with the bonds half made, tried to climb from 9 of them to saddles, and drove the bonds from 10 other starts, and found 15 paths, repeats included. 5 of the lowest paths were then tried in DFT. The record gives the lowest, preferring those without side reactions. Each saddle has a negative curvature in DFT, and was followed down on both sides. A lower path, or another reaction altogether, may exist. Beside those counts, a second search from 25 new starts, with another learned potential, offered DFT two further paths. The path that is given came from it. The lowest product was also sought by a second search, from new starts.", "clusters": "A value “on a cluster” is the slab's in HSE06-D3(BJ), plus the named method's less HSE06-D3(BJ)'s on H18F4Ge2Si10, which is cut from each structure around the reacting atoms, with H on its 18 cut bonds. A gas is its own cluster. Those runs are the DFT code's, all-electron and scalar-relativistic, with the functionals in x2c-TZVPPall with added diffuse functions, and with no counterpoise correction. Whatever the cluster leaves out, such as most of a molecule's binding by dispersion, stays the hybrid's. As a test of the cut, the change from r²SCAN+rVV10 to HSE06-D3(BJ) in the barrier differs by 0.01 eV between cluster and slab, or 1% of that value.", "zero_point_terms": "They are harmonic, from the vibrations of 13 atoms at and around the reacting bonds, with all the others held."}, "known_errors": ["Against seven measured activation energies of eliminations from silanes, halodisilanes and germanes in the gas, r²SCAN+rVV10 with zero-point terms was off by 0.18 eV on average (8%), and missed our mark on the changes between like reactions (0.28 eV off, or about 100% of their mean size). On those molecules ωB97M-V (7%) and CCSD(T) (5%) met our marks. Taking SiF₂, SiCl₂, GeCl₂ or GeBr₂ out of a whole dimer on a perfect (100) terrace needed about twice the energy that their measured desorption temperatures imply (2.1 eV or 93% more, for an assumed prefactor of 10¹⁴ per second), which missed our mark, so a real face probably loses them by another route.", "In a random 44 steps with a whole barrier, a harder search from another seed moved that by a mean 0.04 eV (3%), and lowered no highest saddle by over 0.05 eV, but in two it found only a barrier 0.3 or 0.5 eV (5 or 48%) higher. Of eight with a partial or stray path, it lowered one by 1.05 eV (75% of those barriers' mean). Of 11 with no barrier, it gave a saddle in one. ", "Energies are electronic ones, extrapolated to no smearing, with no zero-point, thermal or entropy terms and no spin–orbit coupling. They hold for this slab and coverage, and the slab's size wasn't varied for this case.", "A surface that earlier steps prepared may not be in its lowest form. ", "The earlier steps leave the group in a pit, where its neighbours' new atoms can press on it, and its leaving relieves that strain. "], "reacting_bonds": {"mechanism_searched": "The reacting Si atom takes F from a nearby atom, and leaves. The two atoms that lose a bond are free to join.", "site_and_mechanism": "from a nearby atom", "bonds_to_form": ["Si49–F84"], "bonds_to_break": ["Ge48–F84", "Si49–Ge41"], "pairs_that_the_search_drew_together": ["Ge48–Ge41"]}, "outcome": "One saddle was found on the path.", "values": [{"quantity": "barrier", "definition": "The energy of the saddle less that of the surface before the step.", "eV": {"r²SCAN+rVV10": 0.61, "HSE06-D3(BJ)": 0.62, "rev-vdW-DF2": 0.53, "RPBE": 0.42, "ωB97M-V on a cluster": 0.65}, "agreement": "The slab's 3 methods with dispersion span 0.09 eV, or 15% of r²SCAN+rVV10's value.", "zero_point_term_to_add_eV": {"r²SCAN+rVV10": -0.02}}, {"quantity": "reverse barrier", "definition": "The energy of the saddle less that of the path's end.", "eV": {"r²SCAN+rVV10": 1.12, "HSE06-D3(BJ)": 1.19, "rev-vdW-DF2": 1.27, "RPBE": 1.63, "ωB97M-V on a cluster": 0.94}, "agreement": "The slab's 3 methods with dispersion span 0.15 eV, or 13% of r²SCAN+rVV10's value.", "zero_point_term_to_add_eV": {"r²SCAN+rVV10": -0.01}}, {"quantity": "reaction energy", "definition": "The energy of the products apart less that of the surface before the step. It's negative where the step releases energy. The surface after is the lowest of 2 relaxed forms.", "eV": {"r²SCAN+rVV10": -0.09, "HSE06-D3(BJ)": -0.2, "rev-vdW-DF2": -0.44, "RPBE": -1.47, "ωB97M-V on a cluster": 0.08}, "agreement": "The slab's 3 methods with dispersion agree on the sign, and span 0.35 eV. RPBE, without dispersion, has the same sign as r²SCAN+rVV10. ωB97M-V on a cluster has the opposite sign to r²SCAN+rVV10.", "zero_point_term_to_add_eV": {"r²SCAN+rVV10": -0.02}}, {"quantity": "reaction energy before anything leaves", "definition": "The energy of the path's end less that of the surface before the step.", "eV": {"r²SCAN+rVV10": -0.51, "HSE06-D3(BJ)": -0.57, "rev-vdW-DF2": -0.74, "RPBE": -1.21, "ωB97M-V on a cluster": -0.28}, "agreement": "The slab's 3 methods with dispersion agree on the sign, and span 0.23 eV, or 45% of r²SCAN+rVV10's value. RPBE, without dispersion, has the same sign as r²SCAN+rVV10.", "zero_point_term_to_add_eV": {"r²SCAN+rVV10": 0.0}}, {"quantity": "desorption energy of what leaves", "definition": "The energy of the products apart less that of the path's end. It includes the surface's relaxation afterwards, and no barrier to it was searched for.", "eV": {"r²SCAN+rVV10": 0.42, "HSE06-D3(BJ)": 0.37, "rev-vdW-DF2": 0.3, "RPBE": -0.26, "ωB97M-V on a cluster": 0.37}, "agreement": "The slab's 3 methods with dispersion agree on the sign, and span 0.12 eV, or 29% of r²SCAN+rVV10's value. RPBE, without dispersion, has the opposite sign to r²SCAN+rVV10.", "zero_point_term_to_add_eV": {"r²SCAN+rVV10": -0.02}}], "rate_constants": {"about": "log₁₀ of rates in s⁻¹ over one saddle at one site, by harmonic transition-state theory. Each takes its method's energies, and r²SCAN+rVV10's quantum vibrations of the atoms that the zero-point terms cover, with those under 50 cm⁻¹ raised to that. The spread is that of the methods with dispersion. It isn't the whole error, since tunnelling, other paths, anharmonic motion and the other atoms' entropy are left out. None is given where a barrier is too low for the theory, or from a molecule that the method binds by under 3kT. They haven't been checked against measurements, and aren't rates of growth or etching.", "tables": [{"of": "From the surface before the step over the saddle.", "rates": [{"celsius": 25, "log10_per_second": {"r²SCAN+rVV10": 2.6, "HSE06-D3(BJ)": 2.5, "rev-vdW-DF2": 4.0, "RPBE": 5.8, "ωB97M-V on a cluster": 1.9}, "spread_in_decades": 2.1}, {"celsius": 250, "log10_per_second": {"r²SCAN+rVV10": 7.0, "HSE06-D3(BJ)": 6.9, "rev-vdW-DF2": 7.8, "RPBE": 8.8, "ωB97M-V on a cluster": 6.6}, "spread_in_decades": 1.2}, {"celsius": 600, "log10_per_second": {"r²SCAN+rVV10": 9.4, "HSE06-D3(BJ)": 9.3, "rev-vdW-DF2": 9.9, "RPBE": 10.5, "ωB97M-V on a cluster": 9.1}, "spread_in_decades": 0.8}]}, {"of": "Backwards from the path's end over the saddle.", "rates": [{"celsius": 25, "log10_per_second": {"r²SCAN+rVV10": -7.4, "HSE06-D3(BJ)": -8.5, "rev-vdW-DF2": -9.9, "RPBE": null, "ωB97M-V on a cluster": -4.3}, "spread_in_decades": 5.6}, {"celsius": 250, "log10_per_second": {"r²SCAN+rVV10": 0.6, "HSE06-D3(BJ)": 0.0, "rev-vdW-DF2": -0.8, "RPBE": null, "ωB97M-V on a cluster": 2.4}, "spread_in_decades": 3.2}, {"celsius": 600, "log10_per_second": {"r²SCAN+rVV10": 4.9, "HSE06-D3(BJ)": 4.5, "rev-vdW-DF2": 4.0, "RPBE": null, "ωB97M-V on a cluster": 6.0}, "spread_in_decades": 2.0}]}]}, "notes": ["A separate search over sites and conformers found no product of this equation alone that lies more than 0.05 eV below this path's."], "states": {"about": "All of these are r²SCAN+rVV10's, unless a key names another method. An atom's number is its place in the cell, and a bonded neighbour is any atom within about 1.3 times the sum of the covalent radii, which at a saddle can be a mere contact. Energies count from the surface before the step, with any arriving gas far away. An imaginary wavenumber is from DFT's curvature along a direction that the optimiser's model gave, so its size is a lower limit. Bader's charges are left out where their basins were doubtful, and on a slab with covalent bonds between like atoms, where their signs can mislead. Löwdin's are on another scale, and are too positive by the electrons that their orbitals miss, as their mean shows. A slab's gap and edges are those of the whole thin slab at its k-points, surface states and underside included, so they aren't the material's own. Those points omit Γ, so they can overstate even the slab's gap, and serve only to compare states. Where a molecule has no bound empty level, its LUMO is a state of its box. The dipole is the whole cell's, and is positive where its positive end is on top.", "in_order": [{"state": "the surface before the step", "is": "a minimum", "energy_eV": 0.0, "lengths_Å": {"Si49–F84": 2.26, "Ge48–F84": 1.84, "Si49–Ge41": 2.37, "Ge48–Ge41": 4.13}, "bonded_neighbours_Å": {"Ge41": "Si49 2.37, Si50 2.39, Si34 2.39, Si37 2.40", "Ge48": "F84 1.84, Si36 2.37, Si56 2.37, Si33 2.41", "Si49": "F83 1.57, F73 1.60, F81 1.60, F84 2.26, Ge41 2.37", "F84": "Ge48 1.84, Si49 2.26"}, "loewdin_charges_e": {"Ge41": -0.21, "Ge48": 0.4, "Si49": 1.72, "F84": -0.47, "mean of all atoms": 0.04}, "gap_eV": {"r²SCAN+rVV10": 1.63, "HSE06-D3(BJ)": 2.08}, "band_edges_from_the_vacuum_eV": {"r²SCAN+rVV10": {"highest_filled": -6.9, "lowest_empty": -5.27}, "HSE06-D3(BJ)": {"highest_filled": -7.29, "lowest_empty": -5.21}}, "dipole_e_Å": -1.1}, {"state": "the path's start", "is": "a minimum", "energy_eV": 0.0, "lengths_Å": {"Si49–F84": 2.27, "Ge48–F84": 1.84, "Si49–Ge41": 2.36, "Ge48–Ge41": 4.13}}, {"state": "the saddle", "is": "a saddle", "energy_eV": 0.61, "lengths_Å": {"Si49–F84": 1.72, "Ge48–F84": 2.07, "Si49–Ge41": 2.6, "Ge48–Ge41": 4.08}, "angles_deg": {"Ge48–F84–Si49": 149, "Ge41–Si49–F84": 84}, "imaginary_wavenumber_per_cm": 43, "bonded_neighbours_Å": {"Ge41": "Si50 2.38, Si37 2.39, Si34 2.39, Si49 2.60", "Ge48": "F84 2.07, Si36 2.37, Si56 2.38, Si33 2.39", "Si49": "F83 1.58, F73 1.59, F81 1.60, F84 1.72, Ge41 2.60", "F84": "Si49 1.72, Ge48 2.07"}, "loewdin_charges_e": {"Ge41": -0.27, "Ge48": 0.28, "Si49": 1.89, "F84": -0.43, "mean of all atoms": 0.04}, "gap_eV": {"r²SCAN+rVV10": 1.47, "HSE06-D3(BJ)": 1.92}, "dipole_e_Å": -1.18}, {"state": "the path's end", "is": "a minimum", "energy_eV": -0.51, "lengths_Å": {"Si49–F84": 1.57, "Ge48–F84": 3.3, "Si49–Ge41": 3.96, "Ge48–Ge41": 3.09}, "bonded_neighbours_Å": {"Ge41": "Si37 2.40, Si34 2.42, Si50 2.50", "Ge48": "Si36 2.40, Si33 2.42, Si56 2.50", "Si49": "F73 1.55, F83 1.56, F84 1.57, F81 1.57", "F84": "Si49 1.57"}, "loewdin_charges_e": {"Ge41": -0.08, "Ge48": -0.06, "Si49": 2.15, "F84": -0.47, "mean of all atoms": 0.04}, "gap_eV": {"r²SCAN+rVV10": 0.86, "HSE06-D3(BJ)": 1.28}, "dipole_e_Å": -0.84}, {"state": "the surface after the step", "is": "a minimum", "lengths_Å": {"Ge48–Ge41": 3.09}, "bonded_neighbours_Å": {"Ge41": "Si37 2.41, Si34 2.42, Si50 2.50", "Ge48": "Si36 2.41, Si33 2.42, Si56 2.50"}, "loewdin_charges_e": {"Ge41": -0.07, "Ge48": -0.07, "mean of all atoms": 0.04}, "gap_eV": {"r²SCAN+rVV10": 0.84, "HSE06-D3(BJ)": 1.26}, "band_edges_from_the_vacuum_eV": {"r²SCAN+rVV10": {"highest_filled": -6.66, "lowest_empty": -5.81}, "HSE06-D3(BJ)": {"highest_filled": -7.01, "lowest_empty": -5.75}}, "dipole_e_Å": -0.91}, {"state": "the leaving gas", "is": "a molecule of SiF₄", "lengths_Å": {"Si49–F84": 1.56}, "bonded_neighbours_Å": {"Si49": "F83 1.56, F84 1.56, F81 1.56, F73 1.56", "F84": "Si49 1.56"}, "loewdin_charges_e": {"Si49": 2.19, "F84": -0.47, "mean of all atoms": 0.06}, "homo_lumo_gap_eV": {"r²SCAN+rVV10": 10.51, "HSE06-D3(BJ)": 11.53}}]}, "structures": {"about": "Positions in Å of the reacting groups and the atoms that hold them, with the vacuum along +z. The minima and saddles are r²SCAN+rVV10's. The slab is periodic in its plane, so two bonded atoms may be printed a cell apart.", "the path's start": "Si33 0.01 5.49 12.45; Si34 2.74 8.23 12.43; Si36 2.75 2.64 12.20; Si37 5.35 5.39 12.36; Ge41 4.14 6.87 13.80; Ge48 1.32 3.86 13.64; Si49 2.76 6.49 15.68; Si50 6.04 7.74 14.96; Si56 0.46 2.12 15.01; F73 1.20 6.22 15.46; F81 2.72 8.01 16.18; F83 3.30 5.67 16.89; F84 2.71 4.45 14.68", "the saddle": "Si33 -0.05 5.52 12.42; Si34 2.75 8.16 12.47; Si36 2.78 2.70 12.24; Si37 5.38 5.43 12.35; Ge41 4.05 6.72 13.86; Ge48 1.19 3.83 13.58; Si49 2.86 5.95 16.04; Si50 5.94 7.71 14.93; Si56 0.43 2.08 15.00; F73 1.93 5.42 17.21; F81 2.19 7.40 15.91; F83 4.27 5.86 16.74; F84 2.39 4.61 15.08", "the path's end": "Si33 0.01 5.48 12.46; Si34 2.67 8.15 12.46; Si36 2.77 2.77 12.27; Si37 5.39 5.38 12.26; Ge41 3.86 6.48 13.75; Ge48 1.68 4.30 13.76; Si49 2.10 6.78 17.29; Si50 5.79 7.51 14.96; Si56 0.65 2.37 14.96; F73 1.54 7.38 18.61; F81 2.51 7.93 16.30; F83 3.37 5.92 17.58; F84 1.03 5.87 16.59"}, "run_times": ["r²SCAN+rVV10 relaxation, with the learned potential PET-MAD choosing the steps, 11 runs (79 to 84 atoms): 45 to 182 s each on 16 vCPUs (AMD EPYC, Intel Xeon).", "r²SCAN+rVV10 single point, with a search for lower electronic states, 15 runs (79 to 84 atoms): 54 to 261 s each on 16 vCPUs (AMD EPYC, Intel Xeon).", "search for the lowest product with the learned potential PET-MAD and D3(BJ), 3 runs (82 to 84 atoms): 128 to 450 s each on 16 vCPUs (AMD EPYC).", "r²SCAN+rVV10 relaxation of a molecule in the DFT code, with the learned potential PET-MAD choosing the steps, 3 runs (2 to 5 atoms): 16 to 25 s each on 8 vCPUs (AMD EPYC).", "r²SCAN+rVV10 single point of a molecule in the DFT code, with a search for lower electronic states, 3 runs (2 to 5 atoms): 18 to 32 s each on 8 vCPUs (AMD EPYC).", "relaxations with the learned potential PET-MAD and D3(BJ) (84 atoms): 238 s on 8 vCPUs (AMD EPYC).", "search for the step's paths with the learned potential PET-MAD and D3(BJ) (84 atoms): 3,046 s on 16 vCPUs (AMD EPYC).", "starts for a second search with the learned potential PET-MAD and D3(BJ) (84 atoms): 288 s on 8 vCPUs (AMD EPYC).", "searches for saddles and their ends with a learned potential, and not DFT (84 atoms): 36 s on one shared H100.", "single points on a second search's paths with the learned potential PET-MAD and D3(BJ) (84 atoms): 62 s on 4 vCPUs (AMD EPYC).", "r²SCAN+rVV10 search for saddles and their ends in the DFT code, with the learned potential PET-MAD choosing the steps (84 atoms): 1,831 s on 16 vCPUs (AMD EPYC).", "first guesses at the step's saddles with the learned potential PET-MAD and D3(BJ) (84 atoms): 216 s on 16 vCPUs (AMD EPYC).", "relaxations with a learned potential, and not DFT (79 atoms): 4 s on one shared H100.", "checks of the proposed structures with the learned potential PET-MAD and D3(BJ) (84 atoms): 23 s on 8 vCPUs (Intel Xeon).", "rev-vdW-DF2 single point of a molecule in the DFT code, with a search for lower electronic states (5 atoms): 17 s on 8 vCPUs (AMD EPYC).", "RPBE single point of a molecule in the DFT code, with a search for lower electronic states (5 atoms): 10 s on 8 vCPUs (AMD EPYC).", "HSE06-D3(BJ) single point of a molecule in the DFT code, with a search for lower electronic states (5 atoms): 16 s on 8 vCPUs (AMD EPYC).", "rev-vdW-DF2 single point, with a search for lower electronic states (84 atoms): 39 s on 16 vCPUs (AMD EPYC).", "RPBE single point, with a search for lower electronic states (84 atoms): 32 s on 16 vCPUs (AMD EPYC).", "HSE06-D3(BJ) single point, with a search for lower electronic states (84 atoms): 14 s on one H200.", "rev-vdW-DF2 single points on 3 structures in the DFT code, with a search for lower electronic states (84 atoms): 420 s on 16 vCPUs (Intel Xeon).", "RPBE single points on 3 structures in the DFT code, with a search for lower electronic states (84 atoms): 134 s on 16 vCPUs (AMD EPYC).", "HSE06-D3(BJ) single points on 3 structures in the DFT code, with a search for lower electronic states (84 atoms): 40 s on one H200.", "r²SCAN+rVV10 force constants by finite differences in the DFT code, 4 runs (79 to 84 atoms): 744 to 1,110 s each on 16 vCPUs (AMD EPYC, Intel Xeon).", "r²SCAN+rVV10 force constants by finite differences in the DFT code (5 atoms): 86 s on 8 vCPUs (AMD EPYC).", "single points of a molecule or a capped cluster in HSE06-D3(BJ), ωB97M-V, r²SCAN+rVV10, in a triple-zeta basis, in the DFT code, 3 runs (34 atoms): 39 to 103 s each on 16 vCPUs (AMD EPYC, Intel Xeon).", "single points of a molecule or a capped cluster in HSE06-D3(BJ), ωB97M-V, r²SCAN+rVV10, in a triple-zeta basis, in the DFT code, 2 runs (5 to 29 atoms): 4 to 63 s each on 8 vCPUs (AMD EPYC)."]}